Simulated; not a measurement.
{"formula": "Pt2GeO6", "space_group": "C2/m", "property": "Seebeck coefficient against doping and temperature", "of": {"carriers": "holes"}, "method": {"name": "Boltzmann equation at a constant relaxation time, on HSE06's bands with spin–orbit coupling, as our own script fitted them to its levels and r²SCAN's", "program": "The DFT code and BoltzTraP2 26.3.1", "known_error": "In our only tests with gaps over 1 eV in r²SCAN, on three oxides and TiCoSb, whose gaps reach 2.2 eV, it fell short of all 14 measured coefficients, typically by a third."}, "notes": ["BoltzTraP2 interpolated the bands from 307 k-points that symmetry leaves distinct, and misses further points near the edges by about 1 meV.", "Each mass is that of one parabolic band with as many holes and the same conductivity or Seebeck coefficient.", "The values without an axis are for grains of all orientations side by side. In so low a symmetry the axes are the conductivity's principal ones, which are found anew at each doping and temperature.", "While one sign of carrier conducts, the coefficient depends on how the relaxation time changes with energy, and not on its length. The second set of values has scattering in proportion to the density of states, which in doped crystals missed measurements by more, nearly always falling short, and sometimes had the wrong sign.", "Doping only moves the Fermi level in the static crystal's bands, which is crude at 10²¹ per cm³. Phonon drag and polarons are left out, and whether the crystal can be so doped or so heated isn't calculated.", "The remaining notes are on the crystal's structure and ground state.", "In our tests on compounds of Rh, Ir, Pd, Pt or Au with oxygen or a halogen, the gap in r²SCAN+rVV10 was typically 30 to 50% narrower than HSE06's, which may itself be too wide."], "caution": "Some of these results are doubtful; see the notes after them.", "values": {"net_doping_per_cm3": [1e+18, 1e+19, 1e+20, 1e+21], "seebeck_coefficient_microvolt_per_K": {"300 K": [702, 504, 308, 131], "600 K": [783, 584, 386, 194], "900 K": [817, 618, 420, 223]}, "seebeck_coefficient_with_scattering_by_density_of_states_microvolt_per_K": {"300 K": [655, 457, 260, 82], "600 K": [742, 544, 347, 161], "900 K": [791, 593, 395, 203]}, "seebeck_coefficient_by_axis_microvolt_per_K": {"best conducting": {"300 K": [692, 494, 297, 117], "600 K": [761, 563, 365, 169], "900 K": [790, 591, 393, 194]}, "second": {"300 K": [768, 570, 373, 193], "600 K": [849, 651, 452, 253], "900 K": [871, 672, 474, 273]}, "third": {"300 K": [689, 491, 292, 97], "600 K": [749, 550, 352, 156], "900 K": [790, 592, 394, 198]}}, "conductivity_over_relaxation_time_1e18_per_ohm_m_s": {"300 K": [0.01, 0.1, 1.0, 9.0], "600 K": [0.0082, 0.082, 0.81, 7.6], "900 K": [0.0068, 0.068, 0.68, 6.4]}, "conductivity_over_relaxation_time_by_axis_1e18_per_ohm_m_s": {"best conducting": {"300 K": [0.024, 0.24, 2.4, 20], "600 K": [0.017, 0.17, 1.7, 15], "900 K": [0.013, 0.13, 1.3, 11]}, "second": {"300 K": [0.0043, 0.044, 0.45, 5.4], "600 K": [0.0062, 0.062, 0.62, 6.7], "900 K": [0.0068, 0.069, 0.69, 7.1]}, "third": {"300 K": [0.002, 0.02, 0.2, 1.6], "600 K": [0.0013, 0.013, 0.13, 1.1], "900 K": [0.00094, 0.0094, 0.092, 0.82]}}, "fermi_level_below_the_valence_band_top_eV": {"300 K": [-0.15, -0.09, -0.03, 0.05], "600 K": [-0.36, -0.24, -0.12, 0.01], "900 K": [-0.59, -0.41, -0.23, -0.04]}, "conductivity_mass_in_electron_masses": {"300 K": [2.8, 2.8, 2.8, 3.1], "600 K": [3.4, 3.5, 3.5, 3.7], "900 K": [4.1, 4.1, 4.2, 4.4]}, "seebeck_mass_in_electron_masses": {"300 K": [5.0, 5.0, 5.0, 5.1], "600 K": [4.7, 4.7, 4.7, 4.5], "900 K": [4.1, 4.1, 4.1, 3.9]}, "highest_power_factor_over_relaxation_time_1e10_W_per_m_K2_s": {"300 K": 16, "600 K": 28, "900 K": 32}, "doping_at_that_power_factor_per_cm3": {"300 K": 8e+20, "600 K": 1e+21, "900 K": 1e+21}, "seebeck_coefficient_at_that_power_factor_microvolt_per_K": {"300 K": 149, "600 K": 194, "900 K": 223}, "gap_of_these_bands_eV": 3.29}, "structure": {"cell": {"a": 12.246, "b": 3.026, "c": 5.577, "beta": 95.34}, "sites": [["Pt", "4i", 0.3368, 0, 0.6712], ["Ge", "2a", 0, 0, 0], ["O", "4i", 0.1535, 0, 0.089], ["O", "4i", 0.1731, 0, 0.568], ["O", "4i", 0.4984, 0, 0.7755]], "relaxed_in": "r²SCAN+rVV10", "starting_structure": "a calculated one from the Alexandria database"}, "ground_state": {"method": "r²SCAN+rVV10", "program": "dft", "energy_above_hull_meV_per_atom": 107, "magnetic_order": "none"}, "notes_on_the_results": {"notes": ["The bands are r²SCAN's, corrected by a fit to HSE06's own levels at 61 k-points. Near the edges the fit misses a point that is left out of it by about 2 meV, on average.", "The bands have a gap of 3.29 eV, against a gap of 1.93 eV in r²SCAN with spin–orbit coupling.", "Within 0.3 eV of their top, the valence bands have maxima at the zone-boundary point k = (1, 0, 0) (one valley). Here k is in the reciprocal axes of the conventional cell. Valleys with a barrier of under 15 meV between them count as one.", "The highest power factor is sought among the dopings of 10¹⁷ to 10²¹ per cm³ that give the coefficient the carriers' own sign, and leave the Fermi level within 0.5 eV of the gap. At 600 and 900 K it is still rising at one of those limits."]}, "run_times": {"this_property": ["r²SCAN single point, 2 runs (9 atoms): 7 s (96 k-points) and 11 s (384 k-points) on 4 vCPUs (AMD EPYC).", "r²SCAN single point with band energies, 2 runs (9 atoms, 96 k-points): 8 s (bands at 21 k-points) and 11 s (bands at 182 k-points) on 4 vCPUs (AMD EPYC).", "r²SCAN+SOC single point with band energies, 6 runs (9 atoms, 96 k-points): from 6 s (bands at 14 k-points) to 12 s (bands at 95 k-points) on 16 vCPUs, summing to 56 s.", "Gaussian-process model of a hybrid's correction to the bands, 3 runs: 1 to 2 s each on 4 vCPUs (Intel Xeon), summing to 4 s.", "HSE06+SOC single point with band energies, 2 runs (9 atoms, 36 k-points, light settings): 24 s (bands at 20 k-points) and 38 s (bands at 28 k-points) on 16 vCPUs (AMD EPYC).", "BoltzTraP2, band interpolation and Boltzmann transport (9 atoms, 7 bands, 307 irreducible k-points): 7 s on 4 vCPUs (Intel Xeon).", "BoltzTraP2, band interpolation and search for valleys (9 atoms, 7 bands, 307 irreducible k-points): 4 s on 4 vCPUs (Intel Xeon).", "Together these used 35 vCPU-minutes."]}}